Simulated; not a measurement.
{"formula": "Mo3Al8", "space_group": "C2/m", "property": "Bader charges", "method": {"name": "r²SCAN, with Bader's analysis of the density", "program": "our DFT code", "known_error": "In our tests on over 100 crystals, our DFT code's and VASP's mean charges of an element differed by 0.01 e in the median, and by about 0.3 e at most, in perchlorates, where our DFT code's match a calculation with all the electrons."}, "notes": ["Sites are numbered by element in the order of the structure's list, and are given only where an element's atoms differ by 0.05 e or more.", "A Bader charge is not an oxidation state: in a salt it's usually smaller, and in an alloy it also counts how the atoms share the space.", "Our own script averages the atoms' charges, and gives any maximum of the density on a bond between two like atoms of a non-metal or metalloid to those atoms.", "Electrons between the atoms, as in an electride, count as an atom's unless the density has a maximum there."], "caution": "The crystal's structure or ground state is in some doubt; see the notes after the results.", "structure": {"cell": {"a": 9.175, "b": 3.632, "c": 10.026, "beta": 100.91}, "sites": [["Mo", "2a", 0, 0, 0], ["Mo", "4i", 0.0947, 0, 0.6595], ["Al", "4i", 0.1865, 0, 0.2777], ["Al", "4i", 0.2724, 0, 0.9098], ["Al", "4i", 0.3681, 0, 0.5417], ["Al", "4i", 0.4603, 0, 0.1795]], "relaxed_in": "r²SCAN", "starting_structure": "a calculated one from the Materials Project"}, "values": {"mean_charges_e": {"Mo": -2.52, "Al": 0.95}, "charges_of_unlike_sites_e": {"Mo1": -2.31, "Mo2": -2.63, "Al1": 1.0, "Al2": 0.81, "Al3": 0.82, "Al4": 1.15}, "mean_basin_volumes_Å3": {"Mo": 27.3, "Al": 10.3}}, "ground_state": {"method": "r²SCAN", "program": "our DFT code", "energy_above_hull_meV_per_atom": 0, "magnetic_order": "none"}, "notes_on_the_results": {"notes": ["The remaining notes are on the crystal's structure and ground state.", "The ground state's bands, in r²SCAN, touch or overlap only slightly, and that functional can close a real gap."]}, "run_times": {"this_property": ["Our DFT code, r²SCAN single point with Bader charges (11 atoms, 540 k-points): 29 s on 16 vCPUs (AMD EPYC)."]}}